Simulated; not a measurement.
{"fragment": "HCOOH", "formula": "CH2O2", "covered_by": "N(CH3)2*, 3 in the cell, or 2.7 a nm²", "face": "Mo(110)", "about": "Part of a network of reactions for the thermal atomic layer deposition of Mo on itself. The slab was cut from the crystal at rev-vdW-DF2's lattice (a = 3.149 Å), and is 6.7 Å thick, with its lowest 50% of atoms held. In rev-vdW-DF2's tests of this slab with Cl, CO and an adatom, a finer k-mesh than the energies' moved an energy of adsorption by up to 0.03 eV (1.5%), a wider cell (where the site was the same) by 0.02 eV (0.8%), and more held layers by 0.02 eV (0.9%), where the percentages are of those energies' mean size. ", "method": "Plane-wave PAW DFT in our DFT code. rev-vdW-DF2 made the structures and vibrations, from starts that learned potentials proposed, and r²SCAN+rVV10, optB88-vdW and RPBE are single points on those structures. optB88-vdW is close kin to rev-vdW-DF2, so their agreement shows little. RPBE has no dispersion, so it binds large fragments too weakly, to the slab and to each other. A star marks what is adsorbed. Energies are electronic, with no zero-point energy unless they say so. PET-MAD ran with D3 dispersion. The slab is Mo64, with its lowest 32 atoms held, in a cell of 1.12 nm² by 22.5 Å, with a dipole correction. Its k-mesh is 2×2 shifted for structures and 3×3 for energies, which are extrapolated from a Gaussian smearing of 0.2 eV. Each energy had a search for lower electronic states. rev-vdW-DF2's also tested for a magnet, and the other methods have spin only where it found one. In a bond or a structure the slab's atoms are marked (s) and the layer's (l), and z is from the slab's highest atom under the layer alone. Atoms count as bonded within 1.22 times the sum of their covalent radii plus 0.1 Å, and hollows of different stacking aren't told apart. Wavenumbers are with the slab held still, so by the reduced mass the stretch of a bond to one of its atoms is too low, by up to about half where that atom is much the lighter. The layer is held still too, so the stretch of a heavy atom's bond to one of its light atoms can be several times too low. The layer's copies are spectators, and whatever the equation names is added to them. Every structure has that same count, which stay whole on the slab but are arranged anew, and its energy is taken against the layer alone, as its own search arranged it, which needn't be the lowest way. What is added can squeeze the spectators into the rest of a small cell, which can cost more than on a wide face at this coverage. Only a metal atom that is added, bare or in a complex, may bond to spectators, and not if one of its ligands is their like. Any other bond to one counts as another species, and so as another step. Whether such a layer would form, or last at a process's temperature, isn't tested here.", "the_layer_alone_in_rev-vdW-DF2": {"copies_by_their_bonds": {"N to 2 Mo": 3}}, "known_errors": ["Against 9 binding energies of H, O and small molecules on Ru, Rh and Ir, derived from measurements, the mean absolute error was 0.33 eV (29% of the mean size) in rev-vdW-DF2, 0.49 (43%) in r²SCAN+rVV10, 0.33 (29%) in optB88-vdW and 0.29 (25%) in RPBE. In rev-vdW-DF2, all of them were too strong. RPBE's error is mostly that of NH₃ and two alkanes, which it binds too weakly or not at all. In rev-vdW-DF2, 7 differences between them of over 0.2 eV (0.61 on average) were 25% off, and 100% had the right sign. So rev-vdW-DF2 missed our pass mark (0.2 eV and 25%, with differences under 50% off and 85% right in sign). Trends between faces are barely tested. No measured case had a halogen, a precursor or a large ligand, or was on Mo or a compound.", "That check is of clean faces. Among spectators only two values were checked, water's binding among O on Ru and CO's barrier to burning among O on Rh (with 0.44 of a layer, against the measured 0.5), and the mean absolute error was 0.18 eV (20% of the mean size) in rev-vdW-DF2, 0.33 (37%) in r²SCAN+rVV10, 0.18 (21%) in optB88-vdW and 0.27 (30%) in RPBE. These are too few for a pass.", "A lower arrangement may exist. A fragment that is no step's reactant has seldom had such a start.", "Of 161 random states and tops on covered faces, a search twice as long from another seed found one lower by over 0.1 eV for 29 (18%), by 1.12 eV at most, and only a higher one for 25. It found one for 1 of the 2 that had none.", "In 14 random cases with no spin in the narrower cells, VASP's r²SCAN+rVV10 gave the saddles' heights over their two ends within 0.008 eV of this program's on average (1.0% of their mean size), and 0.04 eV at worst."], "search": "The learned potential PET-MAD relaxed 72 starts, and then 32 changes to the lowest. Some were set aside, as it broke up (1 start); it bonded to a spectator (1 start). Another learned potential relaxed the lowest again. DFT relaxed 5 of the proposed structures.", "reaction": "HCOOH(g) → HCOOH*", "its_energy_eV": {"covered": {"rev-vdW-DF2": -1.57, "r²SCAN+rVV10": -1.82, "optB88-vdW": -1.62, "RPBE": -0.43, "range": "1.39 eV, 102% of their mean size (0.25 eV without RPBE)", "signs": "agree"}, "clean": {"rev-vdW-DF2": -1.69, "r²SCAN+rVV10": -1.93, "optB88-vdW": -1.72, "RPBE": -0.67}}, "rise_from_the_clean_face_eV": {"rev-vdW-DF2": 0.12, "r²SCAN+rVV10": 0.11, "optB88-vdW": 0.1, "RPBE": 0.24, "range": "0.14 eV, 98% of their mean size (0.02 eV without RPBE)", "signs": "agree"}, "in_rev-vdW-DF2": {"bonded": "O to 2 Mo; C to 1 Mo; O to 1 Mo", "bonded_on_the_clean_face": "O to 2 Mo; C to 1 Mo; O to 1 Mo", "bonds_to_the_slab_Å": {"O1–Mo(s)": [2.15, 2.25], "C2–Mo(s)": [2.21], "O4–Mo(s)": [2.23]}, "own_bonds_Å": {"O1–C2": 1.4, "C2–H3": 1.11, "C2–O4": 1.49, "O4–H5": 0.98}, "bader_charge_e": -1.03, "bader_charges_e": {"O1": -1.1, "C2": 0.58, "H3": 0.02, "O4": -1.06, "H5": 0.55}, "work_function_eV": {"the_layer_alone": 3.48, "with_it": 3.32}, "wavenumbers_cm-1": "153 168 233 314 361 447 498 538 740 914 1091 1172 1243 2878 3486", "to_the_nearest_spectators_Å": ["O1–C(l) 2.84", "O4–H(l) 2.89", "H5–H(l) 2.99"], "structure_Å": "O1 0.00 0.00 1.64; C2 0.03 -1.39 1.84; H3 -0.55 -1.64 2.75; O4 1.43 -1.79 2.12; H5 1.89 -1.01 2.52; Mo(s) 1.15 0.50 -0.10; Mo(s) -1.54 0.56 0.11; Mo(s) -0.70 -2.13 -0.11; Mo(s) 2.05 -2.13 0.00; C(l) -1.00 2.47 2.62; H(l) 3.78 -3.00 3.29; H(l) 4.17 0.86 2.04"}, "run_times": ["a search for a fragment's layers with the learned potential PET-MAD (136 atoms): 2,316 s on 16 vCPUs (AMD EPYC).", "anneals by molecular dynamics, and relaxations with a learned potential, and not DFT (91 atoms): 99 s on one shared H100.", "relaxations with a learned potential, and not DFT, 2 runs (91 to 96 atoms): 2 s each on one shared H100.", "rev-vdW-DF2 relaxation of a slab in our DFT code, 10 runs (91 to 96 atoms): 76 to 315 s each on 16 vCPUs (AMD EPYC, Intel Xeon).", "rev-vdW-DF2 single point on a slab in our DFT code, with a search for lower electronic states, 5 runs (91 to 96 atoms): 29 to 1,039 s each on 16 vCPUs (AMD EPYC, Intel Xeon).", "a search for a fragment's poses with the learned potential PET-MAD (69 atoms): 295 s on 16 vCPUs (AMD EPYC).", "a search for a fragment's poses among spectators with the learned potential PET-MAD (96 atoms): 809 s on 16 vCPUs (Intel Xeon).", "r²SCAN+rVV10 single point on a slab in our DFT code, with a search for lower electronic states, 2 runs (91 to 96 atoms): 288 to 415 s each on 16 vCPUs (Intel Xeon).", "optB88-vdW single point on a slab in our DFT code, with a search for lower electronic states, 2 runs (91 to 96 atoms): 82 to 137 s each on 16 vCPUs (Intel Xeon).", "RPBE single point on a slab in our DFT code, with a search for lower electronic states, 2 runs (91 to 96 atoms): 36 to 37 s each on 16 vCPUs (AMD EPYC).", "rev-vdW-DF2 force constants of an adsorbate by finite differences in our DFT code (96 atoms): 706 s on 16 vCPUs (Intel Xeon)."]}